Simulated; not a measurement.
{"formula": "MgZnIn2", "space_group": "R-3m", "property": "orbital make-up of the electronic states", "method": {"name": "r²SCAN, with Löwdin's projections of the states", "program": "our DFT code", "known_error": "In our tests on 61 crystals, our DFT code and VASP agreed within 0.05 eV on a centre and 1 point on a share nine times in ten, but another choice of orbitals often changes a share by 10 to 60% of itself, and typically moves a centre by 0.1 eV, or by 0.3 for an early metal's d and 0.7 for a metal's p."}, "notes": ["Our DFT code projects the states on free atoms' orbitals, made orthogonal by Löwdin's method, and our own script averages over energy, so counts and shares are approximate.", "A shell's centre is the mean energy of the middle 80% of its filled states, over all its element's atoms, and its marks are the means around their 10% and 90% points. Its count includes its share of the bonds, so a formally empty shell has one too.", "In our tests against measurement (in arXiv:1505.05245 and arXiv:2007.11150), r²SCAN put the d states of Zn and Cd 1.6 to 3.2 eV too high.", "Energies are from the Fermi level, and states are counted down to −17 eV. A shell may have gaps between its marks, so its centre is a mean and needn't be a level. Weight in a distant band can pull a mark far out, and the centre too.", "Densities of states are of both spins, and are converged to about 5%, except beside narrow peaks and in dips. Those at the Fermi level are averaged over about 0.1 eV, so beside a steep edge they take in its tail.", "The rest of the states lies in shells that aren't named, such as most elements' outer s, or in no orbital, as between the atoms. Most metals' empty p shells aren't projected on, so their neighbours' counts and shares take in part of that weight.", "These states are calculated without spin–orbit coupling, which would split In 5p."], "values": {"filled_shells": {"Zn 3d": {"electrons_per_atom": 10.0, "centre_eV": -7.68, "lower_mark_eV": -7.9, "upper_mark_eV": -7.5}, "In 5s": {"electrons_per_atom": 1.5, "centre_eV": -5.24, "lower_mark_eV": -8.7, "upper_mark_eV": -1.5}, "In 5p": {"electrons_per_atom": 2.6, "centre_eV": -3.18, "lower_mark_eV": -7.4, "upper_mark_eV": -0.6}}, "states_at_the_fermi_level_per_eV_per_atom": 0.31, "mean_states_per_eV_per_atom_in_ranges_from_the_fermi_level": {"−1.5 to 0 eV": 0.37, "−0.3 to 0 eV": 0.31, "0 to 0.3 eV": 0.34, "0 to 1.5 eV": 0.37}, "shares_at_the_fermi_level_percent": {"In 5p": 61, "In 5s": 15, "Zn 3d": 1, "the rest": 24}, "states_at_the_fermi_level_per_eV_per_atom_of_its_element": {"Zn 3d": 0.008, "In 5s": 0.092, "In 5p": 0.37}}, "structure": {"cell": {"a": 3.371, "c": 26.747}, "sites": [["Mg", "3a", 0, 0, 0], ["Zn", "3b", 0, 0, 0.5], ["In", "6c", 0, 0, 0.2447]], "relaxed_in": "r²SCAN", "starting_structure": "a calculated one from the Alexandria database"}, "ground_state": {"method": "r²SCAN", "program": "our DFT code", "energy_above_hull_meV_per_atom": 101, "magnetic_order": "none"}, "notes_on_the_results": {"notes": ["Within 1.5 eV of the Fermi level the density of states, per eV and atom and averaged over about 0.1 eV, is highest (0.43) at −1.45 eV. Within 1.5 eV of the Fermi level it is lowest (0.31) at −0.10 eV."]}, "run_times": {"this_property": ["Our DFT code, r²SCAN single point with density of states (4 atoms, 12×12×12 k-mesh, 23×23×23 k-mesh for the density of states): 17 s on 16 vCPUs (AMD EPYC)."]}}